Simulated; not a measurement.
{"formula": "Tl2NiCrF6", "space_group": "I4/mmm", "property": "band gap", "method": {"name": "HSE06, without phonons or spin–orbit coupling, but for the values that name the coupling", "program": "our DFT code", "known_error": "In our tests on 44 magnetic insulators of 3d metals, HSE06 missed the measured gap, mostly an edge of absorption, by 0.7 eV on average, and was usually too wide."}, "notes": ["Whether the gap is direct is judged in the zone of the magnetic cell, which is twice as large as the crystal's primitive cell and folds its bands.", "That is with the moments along c, and is only an estimate, since a magnet's band edges may be other states in the two methods.", "The remaining notes are on the crystal's structure and ground state.", "r²SCAN+U can choose the wrong magnetic order, or give one to a crystal that really has none."], "caution": "The crystal's structure or ground state is in some doubt; see the notes after the results.", "values": {"band_gap_eV": 2.41, "gap_type": "indirect", "least_direct_gap_eV": 2.62, "band_gap_with_spin_orbit_eV": 2.32, "sizes_of_the_largest_moments_within_atomic_spheres_μB": {"Cr": 3.15, "Ni": 1.75}}, "structure": {"cell": {"a": 5.95, "c": 8.084}, "sites": [["Tl", "4d", 0, 0.5, 0.25], ["Ni", "2a", 0, 0, 0], ["Cr", "2b", 0, 0, 0.5], ["F", "4e", 0, 0, 0.2547], ["F", "8h", 0.2408, 0.2408, 0]], "relaxed_in": "r²SCAN+U (U = 2.4 eV on Ni and 1 eV on Cr)", "starting_structure": "a calculated one from the Alexandria database"}, "ground_state": {"method": "r²SCAN+U", "program": "our DFT code", "energy_above_hull_meV_per_atom": 87, "band_gap_eV": 1.08, "band_gap_with_spin_orbit_eV": 0.99, "magnetic_order": "antiferromagnetic"}, "repeats": [{"of": "a hybrid functional", "report": ["VASP repeated HSE06 on the ground state's structure, at the same band edges, and found a gap of 2.43 eV. It ran on a coarse k-mesh. Its gap is corrected by the change in our DFT code's from that mesh to a finer one, which is −0.01 eV and is included in that figure.", "Moments in HSE06: Ni 1.76 (1.72 before), Cr 3.14 (3.12 before) μB, with a net moment of 0.00 μB per formula unit."], "run_times": {"this_calculation": ["Our DFT code, HSE06 single point with band energies (20 atoms, 4 k-points, bands at 2 k-points, spin-polarised): 14 s on 16 vCPUs (Intel Xeon)."]}}], "notes_on_the_results": {"notes": ["The gap with spin–orbit coupling is HSE06's, less the 0.09 eV that the coupling takes from the gap in r²SCAN+U on this structure.", "The remaining notes are on the crystal's structure and ground state.", "The lowest calculated mixture of competing phases rests on the fitted energy of Ni, with which that metal's compounds are usually off by 0.1 eV for each of its atoms, and seldom by over 0.3. Alloys and other metal-rich compounds of Ni are left out in r²SCAN+U, and one of them might lower the mixture."]}, "run_times": {"this_property": ["Our DFT code, HSE06 single point (20 atoms, 32 k-points, spin-polarised): 55 s on 16 vCPUs (Intel Xeon)."]}}